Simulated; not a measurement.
{"formula": "Sr3Y(BO3)3", "space_group": "R-3", "property": "phonon spectrum", "method": {"name": "harmonic phonons by finite displacements in r²SCAN", "program": "The DFT code for the forces and phonopy 4.13 for the interpolation, with our own scripts for the force constants and sums", "known_error": "In our tests of r²SCAN on insulators without moments, the highest optical frequency at Γ, without any longitudinal shift, was typically 1.3% from the measured one (91 crystals) and the entropy at 298 K 1.2% (62), with nine in ten within about 6 and 4%, but one soft polar mode was 30% too low."}, "notes": ["The force constants are from frozen waves at 4 distinct wavevectors, on a superlattice that is at least 15 Å across.", "The LO–TO splitting is from Born charges and ε∞ found by perturbation theory with r²SCAN.", "The optical frequencies at Γ are without the shift of the longitudinal modes.", "The sums over the modes are given whether or not the crystal survives to each temperature, and leave out anharmonicity and thermal expansion.", "An instability between the calculated wavevectors could be missed, as could a weak one to a uniform strain.", "The Debye temperature is that of a Debye spectrum with the same mean frequency, and can lie far from the usual one, which rests on the sound waves.", "The dispersion's lines are in the reciprocal axes of the conventional cell, and run from Γ up to the wave that doubles the primitive cell. A point with * is interpolated, which is least sure for the lowest branches, and can make a real mode imaginary. At ζ = 0 the longitudinal modes have their shift for that direction. Only the lowest and the highest modes are listed, and … stands for the rest.", "Wavevectors q are in the reciprocal axes of the conventional cell. After ≡ comes the shortest equivalent one.", "The remaining notes are on the crystal's structure and ground state.", "The gap in r²SCAN is typically 20 to 30% too narrow, by our tests."], "values": {"has_imaginary_modes": false, "highest_frequency_cm-1": 1355, "optical_frequencies_at_gamma_cm-1": [69, 80, 92, 92, 98, 98, 108, 108, 108, 109, 121, 121, 123, 129, 137, 139, 139, 148, 153, 153, 154, 154, 172, 172, 172, 172, 183, 190, 190, 190, 190, 194, 196, 214, 214, 215, 215, 224, 226, 243, 250, 253, 253, 270, 270, 312, 312, 315, 315, 322, 322, 323, 341, 341, 343, 360, 407, 579, 580, 580, 582, 582, 586, 591, 603, 603, 603, 608, 608, 751, 751, 756, 767, 767, 771, 931, 934, 934, 937, 937, 945, 1195, 1200, 1200, 1221, 1221, 1292, 1299, 1299, 1309, 1309, 1317, 1318], "highest_longitudinal_frequency_at_gamma_cm-1": 1355, "frequencies_at_zone_boundary_cm-1": {"q = (1/2, 0, 1/2)": [57, 68, 69, 70, 74, 77, 84, 98, 100, 101, 112, 114, 117, 121, 121, 123, 132, 133, 135, 140, 141, 145, 150, 152, 158, 160, 166, 169, 176, 179, 181, 189, 194, 200, 203, 203, 208, 214, 219, 220, 226, 228, 239, 243, 262, 265, 274, 281, 307, 308, 319, 324, 325, 333, 336, 343, 349, 350, 390, 406, 577, 578, 580, 582, 584, 586, 594, 599, 604, 607, 607, 611, 751, 755, 759, 767, 770, 770, 931, 934, 935, 937, 938, 943, 1205, 1210, 1211, 1215, 1254, 1260, 1287, 1305, 1313, 1327, 1336, 1348], "q = (0, 1/2, 1) ≡ (1/2, 1/2, 0)": [58, 64, 67, 75, 79, 82, 83, 90, 93, 101, 108, 109, 117, 122, 123, 127, 129, 132, 137, 138, 141, 149, 150, 155, 160, 161, 165, 167, 171, 178, 183, 187, 193, 195, 200, 207, 210, 218, 219, 225, 227, 238, 241, 244, 254, 260, 274, 280, 311, 314, 317, 319, 321, 329, 330, 341, 343, 379, 381, 407, 577, 578, 582, 583, 586, 589, 596, 598, 598, 605, 606, 612, 750, 752, 762, 768, 771, 774, 932, 934, 936, 937, 938, 943, 1196, 1203, 1204, 1214, 1219, 1281, 1294, 1302, 1305, 1335, 1341, 1346], "q = (0, 0, 3/2) ≡ (0, 1, 1/2)": [63, 63, 66, 66, 73, 80, 84, 84, 93, 98, 98, 111, 111, 116, 122, 124, 125, 125, 138, 140, 145, 145, 147, 147, 172, 172, 174, 174, 176, 181, 181, 183, 186, 204, 204, 209, 212, 212, 220, 220, 225, 236, 237, 253, 253, 259, 259, 299, 314, 314, 320, 320, 328, 329, 335, 335, 351, 351, 377, 414, 579, 579, 582, 582, 588, 590, 598, 598, 602, 603, 603, 613, 751, 751, 760, 771, 771, 771, 932, 932, 934, 940, 940, 940, 1208, 1208, 1210, 1210, 1227, 1246, 1295, 1295, 1321, 1335, 1343, 1343]}, "dispersion_cm-1": {"(ζ, 0, 0)": {"ζ = 0": [0, 0, 0, 69, 80, 92, 94, 98, 98, 108, 108, 109, 109, 121, 121, 123, 129, 137, 139, "…", 1299, 1309, 1309, 1317, 1318, 1355], "ζ = 3/4*": [56, 62, 72, 74, 78, 84, 89, 92, 97, 102, 105, 108, 112, 118, 124, "…", 1295, 1312, 1334, 1340, 1347], "ζ = 3/2": [58, 64, 67, 75, 79, 82, 83, 90, 93, 101, 108, 109, 117, 122, 123, "…", 1302, 1305, 1335, 1341, 1346]}, "(ζ, ζ, 0)": {"ζ = 0": [0, 0, 0, 69, 80, 92, 94, 98, 98, 108, 108, 109, 109, 121, 121, 123, 129, 137, 139, "…", 1299, 1309, 1309, 1317, 1318, 1355], "ζ = 1/3*": [46, 56, 59, 75, 81, 85, 87, 93, 98, 103, 104, 111, 115, 117, 120, "…", 1304, 1304, 1331, 1337, 1349], "ζ = 1/2": [58, 64, 67, 75, 79, 82, 83, 90, 93, 101, 108, 109, 117, 122, 123, "…", 1302, 1305, 1335, 1341, 1346]}, "(0, 0, ζ)": {"ζ = 0": [0, 0, 0, 69, 80, 92, 92, 98, 98, 108, 108, 108, 121, 121, 121, 123, 130, 137, 139, 139, 149, 153, 153, 154, 154, "…", 1299, 1299, 1301, 1309, 1309, 1317, 1340], "ζ = 3/4*": [67, 70, 70, 72, 72, 78, 92, 95, 95, 104, 104, 112, 118, 118, 122, 129, 131, 132, 132, 145, 145, 147, "…", 1291, 1291, 1297, 1310, 1332, 1332, 1352], "ζ = 3/2": [63, 63, 66, 66, 73, 80, 84, 84, 93, 98, 98, 111, 111, 116, 123, 124, 125, 125, 138, 140, 145, 145, "…", 1246, 1295, 1295, 1321, 1335, 1343, 1343]}}, "density_of_states": {"bin_width_cm-1": 100, "percent_of_modes": [10, 26, 15, 11, 1, 8, 4, 6, 0, 6, 0, 0, 7, 5]}, "mean_frequency_cm-1": 462, "mean_frequency_by_element_cm-1": {"Sr": 131, "Y": 193, "B": 900, "O": 456}, "debye_temperature_of_the_mean_frequency_K": 886, "widest_gap_cm-1": 250, "branch_groups": [{"branches": 48, "range_cm-1": [0, 299], "kinetic_energy_percent": {"O": 48, "Sr": 37}}, {"branches": 12, "range_cm-1": [307, 414], "kinetic_energy_percent": {"O": 81}}, {"branches": 12, "range_cm-1": [576, 614], "kinetic_energy_percent": {"O": 90}}, {"branches": 6, "range_cm-1": [750, 774], "kinetic_energy_percent": {"B": 78, "O": 22}}, {"branches": 6, "range_cm-1": [931, 945], "kinetic_energy_percent": {"O": 99}}, {"branches": 12, "range_cm-1": [1195, 1355], "kinetic_energy_percent": {"B": 73, "O": 27}}], "zero_point_energy_meV_per_atom": 85.9, "vibrational_free_energy_meV_per_atom": {"50 K": 86, "100 K": 84, "200 K": 73, "298 K": 56, "600 K": -30, "1000 K": -195}, "vibrational_entropy_J_per_K_mol_atoms": {"50 K": 1.6, "100 K": 5.9, "200 K": 13.8, "298 K": 20.1, "600 K": 33.7, "1000 K": 45.3}, "isochoric_heat_capacity_J_per_K_mol_atoms": {"50 K": 3.7, "100 K": 8.8, "200 K": 14.1, "298 K": 17.1, "600 K": 21.6, "1000 K": 23.5}, "isochoric_specific_heat_at_298_K_J_per_g_K": 0.518, "mean_on_site_force_constant_N_per_m": {"Sr": 109, "Y": 257, "B": 621, "O": 296}, "rms_displacement_along_one_axis_at_298_K_Å": {"Sr": 0.093, "Y": 0.075, "B": 0.083, "O": 0.107}, "rms_displacement_along_one_axis_at_0_K_Å": {"Sr": 0.042, "Y": 0.036, "B": 0.054, "O": 0.063}, "rms_displacement_by_axis_at_298_K_Å": {"Sr": {"c": 0.089, "perpendicular to c": 0.095}, "Y": {"c": 0.074, "perpendicular to c": 0.076}, "B": {"c": 0.082, "perpendicular to c": 0.083}, "O": {"c": 0.1, "perpendicular to c": 0.11}}}, "structure": {"cell": {"a": 12.372, "c": 9.382}, "sites": [["Sr", "18f", 0.0418, 0.4647, 0.3132], ["Y", "3a", 0, 0, 0], ["Y", "3b", 0, 0, 0.5], ["B", "18f", 0.0561, 0.2013, 0.2378], ["O", "18f", 0.0068, 0.7408, 0.8072], ["O", "18f", 0.0465, 0.8797, 0.1443], ["O", "18f", 0.0584, 0.1763, 0.3816]], "relaxed_in": "r²SCAN", "starting_structure": "a calculated one from the Materials Project"}, "ground_state": {"method": "r²SCAN", "program": "dft", "energy_above_hull_meV_per_atom": 7, "magnetic_order": "none"}, "notes_on_the_results": {"notes": ["The zone's boundary is listed only where a wave doubles the cell. The softest mode there has 65% of its kinetic energy on Sr, 21% on O and 12% on Y."]}, "run_times": {"this_property": ["r²SCAN single point (32 atoms, 32 k-points): 19 s on 4 vCPUs (AMD EPYC).", "r²SCAN single point, 149 runs: from 11 s (32 atoms, 32 k-points) to 53 s (64 atoms, 16 k-points) on 16 vCPUs (AMD EPYC), summing to 64 min.", "r²SCAN DFPT permittivity and Born charges with their ground state (32 atoms, 3×3×3 k-mesh, further k-points of its own for the field's response): 23 s on 16 vCPUs (AMD EPYC).", "phonopy, phonon spectrum and thermal properties from given force constants (32 atoms): 17 s on 4 vCPUs (Intel Xeon).", "phonopy, phonon density of states from given force constants (32 atoms): 3 s on 4 vCPUs (Intel Xeon).", "phonopy, phonon dispersion from given force constants (32 atoms): 2 s on 4 vCPUs (Intel Xeon).", "Together these used 17 vCPU-hours."]}}